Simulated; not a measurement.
{"formula": "YScRh", "space_group": "P-62m", "property": "optical response and colour of a metal", "method": {"name": "r²SCAN", "program": "dft", "known_error": "In our tests on 21 metals, its reflectance near 633 nm missed the measured one by 4 percentage points in the median, but by 19 to 28 in copper, TiN and AuAl₂, and in an earlier test by 38 in VN."}, "notes": ["The spectrum is that of independent particles, without local fields or spin–orbit coupling. The free electrons' damping isn't calculated, but taken as 0.1 eV. The transitions between bands are smeared by 0.1 eV, and their lifetimes, which would smooth peaks and dips, are left out.", "A reflectance is a flat surface's at normal incidence, and the colour is that of its mirror reflection in daylight. They and ε are means over polarisations. The film is free-standing and has that mean ε, and the sunlight is AM1.5G. The sphere is far smaller than the wavelength, and a value for a range is a mean over photon energy. The dip is the lowest clear local minimum from 390 to 750 nm, and its place is only rough.", "The lowest plasmon is taken as the first energy at which ε₁ rises through zero with an ε₂ under 2, or under 5 if that zero is sharp. The strongest peak of energy loss can lie far higher. Over 8 eV ε₁ often grazes zero, so the plasmon can be many eV wide, and another zero could have counted. Its energy hasn't been tested against measurement."], "caution": "The crystal's structure or ground state is in some doubt; see the notes after the results.", "values": {"unscreened_plasma_energy_of_free_electrons_eV": 2.71, "least_unscreened_plasma_energy_over_polarisations_eV": 2.25, "polarisation_of_plasmon_and_onset": "along c", "lowest_plasmon_eV": 8.09, "interband_onset_eV": null, "reflectance_percent": {"450 nm": 51, "550 nm": 42, "633 nm": 41, "650 nm": 43}, "permittivity_at_633_nm": {"ε1": 4.0, "ε2": 13}, "dip_in_reflectance": {"wavelength_nm": 620, "reflectance_percent": 41}, "interband_ε2": {"0.5 eV": 38, "0.75 eV": 21, "1 eV": 20, "1.25 eV": 25, "1.5 eV": 21, "2 eV": 13, "3 eV": 12, "5 eV": 6.8}, "colour_CIELAB": {"L*": 72, "a*": 1, "b*": -6, "C*": 6}, "sunlight_absorbed_by_an_opaque_piece_percent": 48, "daylight_through_a_10_nm_film_percent": 29, "width_of_hyperbolic_range_eV": 0.0, "absorption_of_a_small_sphere_in_water_um2_per_um3": {"400 to 700 nm": 15, "700 to 1350 nm": 6.3}, "mean_interband_ε2_from_800_to_2500_nm": 23}, "structure": {"cell": {"a": 7.036, "c": 4.608}, "sites": [["Y", "3f", 0.4108, 0, 0], ["Sc", "3g", 0.7415, 0, 0.5], ["Rh", "1a", 0, 0, 0], ["Rh", "2d", "1/3", "2/3", 0.5]], "relaxed_in": "r²SCAN", "starting_structure": "a calculated one from the Alexandria database"}, "ground_state": {"method": "r²SCAN", "program": "dft", "energy_above_hull_meV_per_atom": 43, "magnetic_order": "none"}, "notes_on_the_results": {"notes": ["The free electrons' plasma energy is 2.71 eV (2.3 across c and 3.4 along c). The plasmon is given for light polarised along c, where the crystal conducts best. That polarisation's ε₁ first rises through zero at 0.99 eV, but with an ε₂ of 20 that is too damped to count as a plasmon. The lowest zero that is sharp, or has little loss, is the plasmon at 8.09 eV.", "Up to 8 eV, the mean ε₂ of the transitions between bands has local peaks of 27 at 1.2 eV, 18 at 2.6 eV and 17 at 3.6 eV. For light polarised along c, the ε₂ of the transitions between bands is already over 1 at 0.3 eV, the lowest energy that is looked at, so no onset is given. A clear window, in which it stays under 1 just above the plasmon, is looked for only where the plasmon lies under 5 eV.", "At 633 nm, depending on the polarisation, it reflects 44% across c and 37% along c, a contrast of 7 points.", "Between 0.5 and 5 eV, a small sphere of it in water absorbs with its most prominent peak at 1.88 eV, where its cross-section for each volume is 14 μm² per μm³ and ε is 0.15 + 9.3i for the polarisation that absorbs most. By 5 eV that cross-section has risen further, to 77. The sphere's plasmon needs ε₁ near −3.5 and a small ε₂.", "From 1.13 eV to 1.87 eV, ε₁ is negative for one polarisation and positive for another, and that is the widest of several such stretches. But to count as hyperbolic it has to be larger in size than ε₂ in both, and no such range is 0.05 eV wide. Within that stretch it comes nearest at 1.27 eV, where ε is 6.3 + 27i across c and −5.3 + 21i along c.", "The remaining notes are on the crystal's structure and ground state.", "The crystal lies 43 meV per atom above another structure of this formula, one built by analogy with a form of TbRhSb, in space group Pnma."]}, "run_times": {"this_property": ["r²SCAN single point with independent-particle optics (9 atoms, 360 k-points, 162 bands, k·p interpolation between the k-points): 92 s on 4 vCPUs (Intel Xeon)."]}}